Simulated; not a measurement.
{"property": "migration barrier, by several methods", "host": "ZnSe", "host_structure": "zinc-blende", "defect": "interstitial Si", "charge": 2, "unpaired_electrons": 0, "definition": "The highest point of the lowest path that was found on which the guest can travel without end in at least one direction, counted from the defect's lowest form (a form is a relaxed local minimum), at a fixed charge and spin. As for diffusion in equilibrium, the path needn't pass through that form, though a guest that starts there has to get out of it first. The guest may take a host atom's site while that atom stays beside it (within 3.3 Å for the lowest form, unless the path has a lower one, and about 4.7 Å on the way, or 0.3 Å more in the larger cell). It leaves out the energy to form the defect, and any trapping at others. That path is r²SCAN's, for travel in all three dimensions. A rough first look in r²SCAN tried the charges +4, +2 and 0. This one was taken as the lowest of those over part of the gap. It needn't be the stable one at a given Fermi level.", "in_every_method": "The structures are r²SCAN's, in fixed supercells on the host's r²SCAN lattice, and the other methods' values are at those. A method shares the doubts of those that it builds on. There is no zero-point, thermal or spin–orbit term, and the two functionals have no added dispersion term. The values are for supercells with no spin polarisation, and a state with opposite moments on two parts of the defect can be lower. A charged cell has a uniform background, and no correction, which would nearly cancel in a barrier.", "check_against_measurements": "Only the two functionals were set against measurements of anything like this defect. The search can miss a lower form or path, which no later method would mend, and a measured barrier can include trapping or be along a harder direction.", "methods": [{"method": "r²SCAN", "program": "dft", "how": "Plane-wave PAW DFT, on the host's r²SCAN lattice, with the supercell fixed and all atoms free. Forms were relaxed from many starts and joined by climbing-image elastic bands, in r²SCAN at 420 eV, in 64 sites with 2×2×2 k-points. The search then went on from its low forms and hops in 128 sites with one mean-value k-point. In all it took 109 relaxations and 78 bands in r²SCAN. r²SCAN's barrier is from single points on the deciding structures, at 520 eV with 2×2×2 k-points. Those runs were made earlier, and aren't among the times below.", "known_error": "It missed 10 loosely measured barriers of interstitials, most in nitrides, by 0.43 eV on average (at worst 1.15 too low).", "barrier_eV": 0.63}, {"method": "HSE06", "program": "dft", "how": "r²SCAN's value, plus the change from r²SCAN to HSE06 in self-consistent single points, in 64 sites at 520 eV with 2×2×2 k-points.", "known_error": "With its own structures it did about as well as r²SCAN on those.", "barrier_eV": 0.7}, {"method": "RPA+ on r²SCAN's orbitals", "program": "dft", "how": "r²SCAN's value, plus the change from r²SCAN to exact exchange with random-phase correlation and a local short-range correction, evaluated once on r²SCAN's orbitals. That is for the whole cell of 64 sites at 500 eV, without the cores' correlation, at the one k-point (½, ½, 0).", "known_error": "It wasn't checked on this sort of defect, and was no nearer than r²SCAN to other guests' measured barriers. Another k-point moved its change by up to 0.24 eV in a test with a small gap, and by 0.03 or less in four others.", "barrier_eV": 0.58, "each_run_with_its_scf": ["33.6 minutes on 32 vCPUs, with 25 GiB", "32.3 minutes on 32 vCPUs, with 25 GiB"]}, {"method": "RPA+ on HSE06's orbitals", "program": "dft", "how": "HSE06's value, plus the change from HSE06 to exact exchange with random-phase correlation and a local short-range correction, evaluated once on HSE06's orbitals. That is for the whole cell of 64 sites at 500 eV, without the cores' correlation, at the one k-point (½, ½, 0).", "known_error": "It wasn't checked on this sort of defect, and was no nearer than r²SCAN to other guests' measured barriers. Other k-points moved its change by up to 0.05 eV in five hops in Si and Ge.", "barrier_eV": 0.6, "each_run_with_its_scf": ["49.4 minutes on 32 vCPUs, with 33 GiB", "43.5 minutes on 32 vCPUs, with 33 GiB"]}, {"method": "CCSD(T) embedded in RPA+", "program": "dft", "how": "The value in RPA+ on HSE06's orbitals, plus the change when coupled cluster with singles, doubles and perturbative triples replaces it for a region around the defect, in the same cell and at the same k-point. It keeps about 8 to 11 virtual natural orbitals for each occupied one, with an MP2 correction for more. The rest of the crystal stays in RPA+.", "known_error": "It wasn't checked on this sort of defect, and was no nearer than r²SCAN to other guests' measured barriers. A larger region or more virtual orbitals moved it by up to 0.03 eV in five simple closed-shell hops.", "why_null": "It wasn't run, since a region of whole shells, with all the nearest neighbours of the atoms that change, would have over about 48 occupied orbitals, the limit that was set for these machines' memory.", "barrier_eV": null}], "structures": {"about": "r²SCAN's places in the smaller cell, in Å, of the atoms near the change, at the minimum and then at the saddle, where like atoms are paired by nearness. The saddle needn't lie beside the minimum, so the arrows needn't show a single hop, and an atom's periodic image may be nearer to the guest than the place that is shown.", "unit_cell_ang": [[5.666, 0.0, 0.0], [0.0, 5.666, 0.0], [0.0, 0.0, 5.666]], "supercell_ang": [[0.0, -11.332, 0.0], [-11.332, 0.0, 0.0], [0.0, 0.0, -11.332]], "atoms": ["Si 0.00 0.00 0.00 → -0.69 -1.43 -0.34", "Se -0.10 -2.67 0.12 → 0.51 -3.29 -0.43", "Se -0.09 0.12 -2.67 → -0.27 -0.15 -2.27", "Zn -1.66 -1.31 1.69 → -1.84 -0.90 1.65", "Zn -1.58 -4.13 -1.33 → -1.62 -4.36 -1.48", "Zn 1.35 -4.13 1.60 → 1.45 -4.26 1.70", "Zn 1.52 -1.49 -1.48 → 1.89 -1.29 -1.46", "Zn -1.66 1.70 -1.30 → -1.69 1.69 -1.15", "Se 2.70 0.12 0.12 → 2.79 0.16 0.19", "Zn 1.33 1.68 1.68 → 1.29 1.59 1.56", "Se -2.98 0.14 0.14 → -3.27 0.38 0.16", "Se -0.12 0.14 3.01 → -0.13 0.19 2.98", "Se -0.12 3.01 0.14 → -0.13 2.99 0.16", "Se 2.72 -5.52 0.14 → 2.77 -5.59 0.13"]}, "run_times": ["r²SCAN single point, in the DFT code, 2 runs (65 atoms): 30 to 40 s each on 16 vCPUs (AMD EPYC).", "HSE06 single point, in the DFT code, 2 runs (65 atoms): 179 to 210 s each on 16 vCPUs (AMD EPYC).", "RPA+ single point on r²SCAN's orbitals, in the DFT code, 2 runs (65 atoms): 1,939 to 2,018 s each on 32 vCPUs (AMD EPYC).", "RPA+ single point on HSE06's orbitals, in the DFT code, 2 runs (65 atoms): 2,615 to 2,967 s each on 32 vCPUs (AMD EPYC)."]}